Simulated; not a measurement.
{"material": "amorphous SiO₂/largely crystalline HfO₂ with an oxide layer of 75% Al and 25% Lu", "family": "dipole layers between amorphous silica and largely crystalline hafnia", "design": {"dopant": "Al", "codopant": "Lu", "share": 25}, "added_cations_1e14_per_cm2": {"Al": 5.44, "Lu": 1.81}, "method": "Learned potentials made this structure. NEP89 quenched the two films, and PET-MAD relaxed them, and then, with every mass set to 25 u, melted the middle of the stack at 5000 K, held it at 3200 K for 4.5 ps, cooled it to 1400 K in 9 ps and then to 100 K, and relaxed it. r²SCAN at 500 eV (PAW, Γ point, dipole correction) then relaxed it for up to 12 steps, towards 0.12 eV/Å. Atoms tagged 0 stayed where the potentials put them, and those tagged 2 moved as one body. The undoped stacks' and crystalline oxides' values were calculated beforehand in the DFT code, with the same PAW files. A threshold shift is the vacuum step of a blank, which is the same stack with a layer of HfO₂, less this stack's.", "check_against_measurements": "This method missed its check: for six elements, differences between mean shifts were 0.32 V off, where 0.25 was allowed and predicting no change gives 0.44. That supports a large change's direction, and not its size. The other quantities are unchecked. Measured with Al alone, in other stacks: +40 mV for each 10¹⁴/cm² (Suarez-Segovia et al., IEEE Electron Device Letters), and +0.12 V for 0.56 nm of its oxide (Zheng et al., IEEE Transactions on Electron Devices, 2022). No measured shift was compared for Lu.", "limits": "There is no silicon channel, gate metal or fixed charge, and the layer was put at the interface by hand. The potentials have no explicit long-range electrostatics. PET-MAD's energies favour large dipoles more than r²SCAN's do, so it probably exaggerates differences between layers. The slab's free faces can set its gap. The melt's height is fixed by an assumed volume for each oxide, which the added thickness mostly repeats.", "note": "This is one small glass. Its step scatters from glass to glass by 0.6 to 1.2 V, depending on the layer, so only the mean of many is a prediction. A state's shares are as the DFT code divides it among the atoms, and another division would give other shares.", "zero_of_the_shifts": "The blank only adds HfO₂ to HfO₂, which should shift nothing, yet its vacuum step lies 0.26 ± 0.05 V from that of the stack with no layer, for an unknown cause. So the zero of these shifts is unsure by about that much, and those from the blank were mostly more negative than the measured ones. This layer's mean shift is negative from the blank and positive from the stack with no layer, so the calculation doesn't show which way it moves a threshold.", "threshold_shift_of_all_cells_V": {"mean": -0.041, "standard_error": 0.077, "cells": 127, "mean_from_the_stack_with_no_layer": 0.223}, "r2SCAN": {"vacuum_step_hafnia_less_silica_eV": -1.669, "slab_gap_eV": 4.518, "highest_filled_state_shares": {"O": 0.95, "Si": 0.01, "Hf": 0.03, "Al": 0.01, "Lu": 0.0}, "lowest_empty_state_shares": {"O": 0.39, "Si": 0.0, "Hf": 0.6, "Al": 0.0, "Lu": 0.0}, "threshold_shift_V": -0.227, "largest_force_left_eV_per_angstrom": 0.09, "dopants": {"Al": {"effective_coordination_number": 3.97, "oxygen_bond_angstrom": 1.779, "share_of_its_oxygens_on_Si": 0.68, "share_of_its_oxygens_on_Hf": 0.36}, "Lu": {"effective_coordination_number": 4.94, "oxygen_bond_angstrom": 2.197, "share_of_its_oxygens_on_Si": 0.44, "share_of_its_oxygens_on_Hf": 0.67}}, "Si_O_Si_bridges": 41, "oxygens_on_one_Si": 15, "O_O_bonds": 0}, "structure_from_the_learned_potentials": {"cell_angstrom": [10.5, 10.5, 29.0], "elements": "O O O O Si Si O Si Si Si Si O O Si O O O O Si O O O Si O O O Si Si O Si Si Si Si O O O O Si O O O Si O Si O O O O Si O O O O O O Si Si O Si O O O O O Si O O O O Si O O Hf O O O O O O O O O O O O O O Hf O Hf O Hf O O Hf O O O O O Hf Hf O Hf O O O O O Hf O Hf Hf Hf O Hf O Hf O Hf O O O O O O Hf Hf Hf O Hf O O O Hf Hf Hf O O O O Hf Hf O Al O Al Al Lu O O O Al O O O Al Al O O Lu O O O", "tags": "11100110101111110100100100100100010101110111101110000011010011101010010111211112112221122211221212112121222222211222121212121112221211212112111211111111111111111111", "positions_angstrom": [[10.289, 4.482, 9.428], [0.424, 8.129, 14.71], [6.21, 7.704, 17.802], [1.158, 9.436, 7.536], [10.282, 9.322, 8.343], [7.13, 3.8, 14.986], [10.187, 2.88, 12.871], [3.871, 9.848, 6.851], [9.932, 7.298, 13.616], [7.702, 5.45, 6.802], [4.253, 0.064, 9.696], [1.378, 4.771, 11.525], [0.741, 6.843, 10.096], [1.765, 7.89, 15.658], [5.558, 9.79, 10.166], [8.616, 7.596, 14.554], [6.388, 6.367, 6.603], [9.724, 0.471, 11.951], [8.786, 3.986, 9.195], [4.925, 8.612, 6.681], [3.766, 6.851, 10.99], [4.45, 1.598, 9.172], [5.206, 7.167, 7.364], [7.415, 1.722, 12.077], [5.641, 7.363, 8.929], [8.546, 9.056, 5.763], [3.319, 7.819, 12.24], [4.771, 2.083, 7.659], [7.656, 3.997, 6.068], [1.075, 5.254, 10.028], [1.164, 9.407, 5.925], [3.706, 4.853, 8.259], [9.131, 0.048, 6.166], [4.825, 5.01, 9.488], [3.899, 6.18, 7.323], [8.181, 3.748, 10.684], [9.299, 10.493, 7.795], [4.871, 3.62, 13.176], [3.729, 2.575, 12.583], [5.875, 3.817, 11.916], [9.624, 7.906, 7.882], [8.206, 0.43, 12.574], [2.285, 6.33, 15.901], [7.419, 3.355, 12.057], [3.42, 0.334, 11.088], [0.422, 7.996, 5.516], [1.403, 1.939, 10.976], [6.314, 7.005, 11.249], [5.186, 6.453, 10.218], [3.931, 3.467, 7.427], [6.352, 2.299, 7.527], [4.395, 0.877, 6.616], [0.125, 0.099, 5.459], [2.744, 9.601, 5.666], [4.635, 8.688, 12.661], [0.328, 1.616, 12.163], [9.46, 7.758, 6.246], [7.31, 9.566, 12.38], [7.792, 2.586, 6.873], [8.871, 6.288, 6.026], [5.561, 9.784, 15.893], [4.282, 5.009, 13.665], [2.012, 8.63, 11.631], [8.246, 1.367, 5.883], [2.745, 1.535, 11.862], [8.867, 2.793, 8.084], [10.009, 7.999, 12.177], [2.251, 5.004, 8.958], [7.91, 5.144, 8.408], [0.606, 8.187, 10.957], [3.472, 9.816, 8.438], [0.042, 9.324, 9.936], [1.737, 2.469, 17.968], [2.654, 7.123, 13.579], [1.437, 9.42, 23.538], [0.773, 0.563, 17.909], [0.387, 9.227, 19.525], [8.425, 2.431, 19.933], [5.895, 4.024, 17.817], [6.68, 5.922, 23.541], [3.1, 9.537, 19.907], [0.8, 2.156, 15.952], [1.752, 7.67, 21.721], [9.495, 9.425, 23.488], [9.491, 5.929, 23.496], [8.585, 0.937, 17.905], [0.49, 6.12, 19.408], [5.532, 0.672, 23.11], [4.282, 4.179, 21.528], [8.124, 5.925, 22.019], [5.619, 9.438, 19.55], [4.684, 7.624, 19.399], [4.282, 0.672, 21.523], [7.007, 4.174, 21.725], [7.093, 5.76, 17.776], [7.006, 0.673, 21.725], [6.029, 0.842, 17.936], [4.238, 5.932, 23.486], [8.397, 5.972, 19.899], [0.704, 4.222, 17.839], [5.536, 4.174, 23.113], [4.562, 0.731, 19.439], [7.006, 7.674, 21.728], [4.539, 4.113, 19.37], [1.755, 0.672, 21.721], [9.534, 0.674, 21.535], [9.494, 2.423, 23.49], [6.68, 9.424, 23.541], [1.752, 4.176, 21.716], [2.87, 9.421, 22.005], [4.239, 9.425, 23.478], [9.856, 0.632, 19.438], [1.987, 9.417, 18.234], [0.289, 0.672, 23.116], [9.533, 4.176, 21.536], [5.531, 7.673, 23.114], [7.908, 3.956, 13.51], [0.29, 4.172, 23.117], [8.465, 9.443, 16.365], [0.287, 7.671, 23.119], [3.433, 1.486, 15.275], [1.436, 5.918, 23.539], [8.335, 9.383, 19.631], [1.436, 2.426, 23.532], [7.053, 5.217, 15.79], [3.1, 2.339, 19.711], [7.178, 2.525, 18.284], [2.872, 5.923, 22.008], [8.122, 9.424, 22.017], [4.239, 2.424, 23.477], [9.829, 4.252, 19.424], [6.68, 2.423, 23.537], [7.811, 2.666, 15.981], [3.175, 4.114, 17.803], [8.124, 2.423, 22.016], [9.613, 7.588, 19.426], [2.871, 2.425, 22.003], [5.691, 2.451, 19.79], [0.407, 2.431, 19.526], [9.534, 7.67, 21.535], [3.136, 7.638, 18.103], [2.056, 5.792, 18.1], [7.002, 9.592, 17.968], [4.281, 7.672, 21.525], [2.816, 5.536, 14.338], [2.669, 9.198, 15.905], [0.56, 4.388, 12.988], [3.968, 0.038, 16.031], [7.059, 9.169, 14.606], [8.826, 7.084, 17.555], [3.152, 5.782, 19.841], [5.728, 3.09, 14.461], [5.99, 8.738, 11.478], [8.448, 4.2, 18.045], [5.676, 5.871, 19.431], [10.301, 5.771, 13.657], [9.49, 8.0, 16.193], [2.029, 2.27, 14.71], [1.855, 4.022, 14.195], [1.656, 1.191, 13.187], [9.349, 1.219, 15.938], [0.722, 8.0, 17.045], [3.393, 0.429, 17.739], [8.374, 0.374, 14.19]]}, "structure_after_r2SCAN": {"cell_angstrom": [10.5, 10.5, 29.0], "elements": "O O O O Si Si O Si Si Si Si O O Si O O O O Si O O O Si O O O Si Si O Si Si Si Si O O O O Si O O O Si O Si O O O O Si O O O O O O Si Si O Si O O O O O Si O O O O Si O O Hf O O O O O O O O O O O O O O Hf O Hf O Hf O O Hf O O O O O Hf Hf O Hf O O O O O Hf O Hf Hf Hf O Hf O Hf O Hf O O O O O O Hf Hf Hf O Hf O O O Hf Hf Hf O O O O Hf Hf O Al O Al Al Lu O O O Al O O O Al Al O O Lu O O O", "tags": "11100110101111110100100100100100010101110111101110000011010011101010010111211112112221122211221212112121222222211222121212121112221211212112111211111111111111111111", "positions_angstrom": [[10.281, 4.476, 9.453], [0.234, 7.916, 14.444], [5.965, 7.428, 17.596], [1.158, 9.436, 7.536], [10.282, 9.322, 8.343], [6.942, 3.573, 14.84], [10.072, 2.772, 12.586], [3.871, 9.848, 6.851], [9.723, 7.095, 13.39], [7.702, 5.45, 6.802], [4.255, 0.055, 9.664], [1.416, 4.744, 11.496], [0.784, 6.834, 10.032], [1.656, 7.612, 15.269], [5.559, 9.79, 10.13], [8.408, 7.347, 14.324], [6.388, 6.367, 6.603], [9.624, 0.334, 11.787], [8.786, 3.986, 9.195], [4.925, 8.612, 6.681], [3.69, 6.879, 10.96], [4.45, 1.598, 9.172], [5.206, 7.167, 7.364], [7.316, 1.568, 11.914], [5.641, 7.363, 8.929], [8.546, 9.056, 5.763], [3.238, 7.799, 12.246], [4.771, 2.083, 7.659], [7.656, 3.997, 6.068], [1.08, 5.245, 10.012], [1.164, 9.407, 5.925], [3.706, 4.853, 8.259], [9.131, 0.048, 6.166], [4.802, 5.001, 9.492], [3.899, 6.18, 7.323], [8.154, 3.679, 10.64], [9.299, 10.493, 7.795], [4.748, 3.527, 12.938], [3.6, 2.517, 12.326], [5.816, 3.691, 11.739], [9.624, 7.906, 7.882], [8.125, 0.297, 12.438], [2.075, 6.037, 15.691], [7.341, 3.199, 11.944], [3.339, 0.202, 11.006], [0.422, 7.996, 5.516], [1.307, 1.809, 10.743], [6.228, 6.945, 11.264], [5.125, 6.442, 10.202], [3.931, 3.467, 7.427], [6.352, 2.299, 7.527], [4.395, 0.877, 6.616], [0.125, 0.099, 5.459], [2.744, 9.601, 5.666], [4.571, 8.65, 12.647], [0.219, 1.493, 11.926], [9.46, 7.758, 6.246], [7.257, 9.43, 12.245], [7.792, 2.586, 6.873], [8.871, 6.288, 6.026], [5.379, 9.489, 15.745], [4.148, 4.94, 13.362], [1.874, 8.564, 11.739], [8.246, 1.367, 5.883], [2.629, 1.44, 11.675], [8.867, 2.793, 8.084], [9.816, 7.837, 11.973], [2.251, 5.004, 8.958], [7.91, 5.144, 8.408], [0.537, 8.135, 10.918], [3.472, 9.816, 8.438], [0.071, 9.32, 9.922], [1.447, 2.199, 17.746], [2.594, 7.071, 13.638], [1.108, 9.132, 23.261], [0.39, 0.284, 17.579], [0.088, 8.937, 19.207], [8.104, 2.135, 19.674], [5.607, 3.789, 17.57], [6.35, 5.634, 23.264], [2.775, 9.288, 19.618], [0.674, 1.917, 15.708], [1.422, 7.382, 21.444], [9.165, 9.137, 23.211], [9.162, 5.642, 23.218], [8.216, 0.624, 17.682], [0.179, 5.85, 19.156], [5.203, 0.385, 22.832], [3.952, 3.892, 21.251], [7.794, 5.638, 21.742], [5.315, 9.195, 19.272], [4.407, 7.36, 19.141], [3.952, 0.385, 21.246], [6.678, 3.887, 21.448], [6.841, 5.505, 17.604], [6.677, 0.386, 21.448], [5.674, 0.606, 17.665], [3.908, 5.644, 23.209], [8.069, 5.694, 19.614], [0.411, 3.947, 17.601], [5.206, 3.886, 22.836], [4.233, 0.469, 19.171], [6.676, 7.386, 21.45], [4.227, 3.86, 19.097], [1.426, 0.385, 21.444], [9.205, 0.386, 21.258], [9.164, 2.136, 23.213], [6.351, 9.136, 23.264], [1.423, 3.888, 21.438], [2.54, 9.134, 21.728], [3.909, 9.137, 23.201], [9.526, 0.324, 19.174], [1.688, 9.141, 17.916], [-0.04, 0.384, 22.839], [9.204, 3.888, 21.259], [5.202, 7.385, 22.836], [7.797, 3.726, 13.42], [-0.04, 3.885, 22.84], [8.253, 9.152, 16.156], [-0.042, 7.383, 22.842], [3.339, 1.198, 14.952], [1.107, 5.631, 23.262], [8.03, 9.098, 19.392], [1.107, 2.138, 23.255], [6.858, 4.99, 15.616], [2.773, 2.069, 19.458], [6.856, 2.258, 18.037], [2.543, 5.636, 21.731], [7.792, 9.136, 21.74], [3.91, 2.137, 23.2], [9.543, 3.975, 19.168], [6.351, 2.136, 23.26], [7.564, 2.387, 15.8], [2.872, 3.845, 17.525], [7.795, 2.136, 21.738], [9.307, 7.321, 19.168], [2.542, 2.137, 21.726], [5.36, 2.19, 19.534], [0.082, 2.124, 19.257], [9.205, 7.383, 21.258], [2.88, 7.376, 17.854], [1.74, 5.545, 17.836], [6.679, 9.361, 17.689], [3.952, 7.384, 21.248], [2.714, 5.321, 14.174], [2.475, 8.955, 15.661], [0.474, 4.225, 12.834], [3.77, -0.223, 15.805], [6.901, 8.955, 14.406], [8.61, 6.791, 17.295], [2.833, 5.504, 19.57], [5.514, 2.968, 14.26], [5.904, 8.682, 11.402], [8.17, 3.904, 17.81], [5.371, 5.598, 19.217], [10.138, 5.579, 13.434], [9.308, 7.724, 15.967], [1.935, 2.052, 14.519], [1.757, 3.809, 14.035], [1.53, 1.077, 12.96], [9.201, 0.962, 15.821], [0.544, 7.69, 16.737], [3.054, 0.211, 17.456], [8.284, 0.206, 14.045]]}, "run_times": ["melt and quench of 2 cells with the learned potential PET-MAD, 64 runs (164 atoms): 2,126 to 6,002 s each on 4 vCPUs (AMD EPYC, Intel Xeon).", "r²SCAN relaxation, 128 runs (164 atoms): 113 to 1,000 s each on 16 vCPUs (AMD EPYC, Intel Xeon).", "HSE06 single point, 4 runs (164 atoms): 379 to 558 s each on 16 vCPUs (AMD EPYC)."]}